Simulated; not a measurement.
{"formula": "TlPdH2Cl8", "space_group": "P-1", "property": "Bader charges", "method": {"name": "r²SCAN+rVV10, with Bader's analysis of the density", "program": "our DFT code", "known_error": "In our tests on over 100 crystals, our DFT code's and VASP's mean charges of an element differed by 0.01 e in the median, and by about 0.3 e at most, in perchlorates, where our DFT code's match a calculation with all the electrons."}, "notes": ["A Bader charge is not an oxidation state: in a salt it's usually smaller, and in an alloy it also counts how the atoms share the space.", "Our own script averages the atoms' charges, and gives any maximum of the density on a bond between two like atoms of a non-metal or metalloid to those atoms.", "The values leave out spin–orbit coupling.", "The remaining notes are on the crystal's structure and ground state.", "Without a U, the gap in r²SCAN+rVV10 of a compound with moments on an open d shell can be several times too narrow.", "r²SCAN+rVV10 can choose the wrong magnetic order, or give one to a crystal that really has none."], "structure": {"cell": {"a": 5.972, "b": 6.365, "c": 7.259, "alpha": 93.87, "beta": 90.64, "gamma": 92.17}, "sites": [["Tl", "1a", 0, 0, 0], ["Pd", "1b", 0, 0, 0.5], ["H", "2i", 0.2515, 0.6792, 0.2169], ["Cl", "2i", 0.2309, 0.1848, 0.2569], ["Cl", "2i", 0.2275, 0.7109, 0.4678], ["Cl", "2i", 0.2401, 0.1505, 0.7367], ["Cl", "2i", 0.2678, 0.6631, 0.0249]], "relaxed_in": "r²SCAN+rVV10", "starting_structure": "a calculated one from the Alexandria database"}, "values": {"mean_charges_e": {"Tl": 1.37, "Pd": 0.96, "H": 0.41, "Cl": -0.4}, "mean_basin_volumes_Å3": {"Tl": 17.9, "Pd": 13.9, "H": 2.8, "Cl": 29.4}}, "ground_state": {"method": "r²SCAN+rVV10", "program": "our DFT code", "energy_above_hull_meV_per_atom": 34, "magnetic_order": "antiferromagnetic"}, "run_times": {"this_property": ["Our DFT code, r²SCAN+rVV10 single point with Bader charges (24 atoms, 72 k-points, spin-polarised): 52 s on 16 vCPUs (Intel Xeon)."]}}